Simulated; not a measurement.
{"formula": "Mn4GeSiC2", "space_group": "P-6m2", "property": "plasma frequency and Fermi velocity", "method": {"name": "r²SCAN", "program": "The DFT code and BoltzTraP2 26.3.1", "known_error": "In our tests on 28 metals, its plasma frequencies missed the measured ones by 13% in the median and were mostly too high, most of all in the magnets Fe and FeSn, at 1.7 and 2.6 times the measured."}, "notes": ["BoltzTraP2 interpolated the bands from 1909 irreducible k-points. The sums over the Fermi surface are at 300 K, without spin–orbit coupling. The plasma frequency is Drude's, unscreened. All electrons are taken to have one mean free path λ, which isn't calculated. Correlations that make electrons heavier are left out.", "These are the figures of the magnetic order that is given, and can change much with that order.", "The remaining notes are on the crystal's structure and ground state.", "r²SCAN can give a metal moments that are too large, or that the real one lacks, and can choose the wrong order."], "caution": "Some of these results are doubtful; see the notes after them.", "values": {"plasma_frequency_eV": 0.92, "rms_fermi_velocity_1e5_m_per_s": 2.16, "resistivity_times_mean_free_path_1e-16_ohm_m2": 133, "lowest_plasma_frequency_eV": 0.91, "highest_plasma_frequency_eV": 0.95, "resistivity_times_mean_free_path_along_best_axis_1e-16_ohm_m2": 116, "resistivity_times_mean_free_path_along_worst_axis_1e-16_ohm_m2": 144}, "structure": {"cell": {"a": 2.922, "c": 11.799}, "sites": [["Mn", "2g", 0, 0, 0.3423], ["Mn", "2h", "1/3", "2/3", 0.165], ["Ge", "1a", 0, 0, 0], ["Si", "1d", "1/3", "2/3", 0.5], ["C", "2i", "2/3", "1/3", 0.2525]], "relaxed_in": "r²SCAN", "starting_structure": "a calculated one from the Open Quantum Materials Database"}, "ground_state": {"method": "r²SCAN", "program": "dft", "energy_above_hull_meV_per_atom": 105, "magnetic_order": "antiferromagnetic"}, "notes_on_the_results": {"notes": ["The plasma frequency is 0.91 eV in the ab plane and 0.95 along c, with a root mean square of 0.92. On their own k-mesh, these sums have 0.076 states per eV and atom at the Fermi level.", "The resistivity times λ is 144 × 10⁻¹⁶ Ω m² in the ab plane and 116 along c, with a harmonic mean of 133.", "In this method it has few carriers, whose number rests on a slight overlap of the bands, so these figures are only rough."]}, "run_times": {"this_property": ["r²SCAN single point with band energies, 8 runs (8 atoms, 1,445 k-points, spin-polarised): from 17 s (bands at 111 k-points) to 34 s (bands at 954 k-points) on 16 vCPUs (AMD EPYC), summing to 3.5 min.", "BoltzTraP2, band interpolation and Boltzmann transport, 4 runs (8 atoms, 8 bands): from 4 s (111 irreducible k-points) to 22 s (1,909 irreducible k-points) on 4 vCPUs (AMD EPYC), summing to 36 s.", "Together these used 58 vCPU-minutes."]}}